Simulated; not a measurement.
{"formula": "C2H9NO6P2", "space_group": "P-1", "property": "Seebeck coefficient against doping and temperature", "of": {"carriers": "holes"}, "method": {"name": "Boltzmann equation at a constant relaxation time, on HSE06's bands with spin–orbit coupling, as our own script fitted them to its levels and r²SCAN's", "program": "The DFT code and BoltzTraP2 26.3.1", "known_error": "In our only tests with gaps over 1 eV in r²SCAN, on three oxides and TiCoSb, whose gaps reach 2.2 eV, it fell short of all 14 measured coefficients, typically by a third. Our checks add no k-points between the lines that a note describes, so a value can occasionally be off by several times what they show, above all where many bands cross near an edge, as in a supercell."}, "notes": ["Each mass is that of one parabolic band with as many holes and the same conductivity or Seebeck coefficient.", "The values without an axis are for grains of all orientations side by side. In so low a symmetry the axes are the conductivity's principal ones, which are found anew at each doping and temperature.", "While one sign of carrier conducts, the coefficient depends on how the relaxation time changes with energy, and not on its length. The second set of values has scattering in proportion to the density of states, which in doped crystals missed measurements by more, nearly always falling short, and sometimes had the wrong sign.", "The highest power factor is sought among the dopings of 10¹⁷ to 10²¹ per cm³ that give the coefficient the carriers' own sign, and leave the Fermi level within 0.5 eV of the gap.", "Doping only moves the Fermi level in the static crystal's bands, which is crude at 10²¹ per cm³. Phonon drag and polarons are left out, and whether the crystal can be so doped or so heated isn't calculated.", "The remaining notes are on the crystal's structure and ground state.", "The gap in r²SCAN+rVV10 is typically 20 to 30% too narrow, by our tests."], "structure": {"cell": {"a": 5.51, "b": 5.865, "c": 11.196, "alpha": 83.16, "beta": 82.23, "gamma": 76.93}, "sites": [["C", "2i", 0.1104, 0.8265, 0.6396], ["C", "2i", 0.2004, 0.6448, 0.7425], ["H", "1a", 0, 0, 0], ["H", "1e", 0.5, 0.5, 0], ["H", "2i", 0.0352, 0.3953, 0.8621], ["H", "2i", 0.0524, 0.0443, 0.3267], ["H", "2i", 0.0585, 0.7421, 0.5678], ["H", "2i", 0.0633, 0.5517, 0.2752], ["H", "2i", 0.1695, 0.3561, 0.1774], ["H", "2i", 0.2585, 0.9181, 0.6023], ["H", "2i", 0.338, 0.3536, 0.5138], ["H", "2i", 0.4543, 0.9288, 0.1956], ["P", "2i", 0.2852, 0.7785, 0.8684], ["P", "2i", 0.4631, 0.4199, 0.6812], ["O", "2i", 0.075, 0.9924, 0.8942], ["O", "2i", 0.2933, 0.5894, 0.9749], ["O", "2i", 0.3391, 0.2846, 0.6029], ["O", "2i", 0.3368, 0.4668, 0.3889], ["O", "2i", 0.4427, 0.7457, 0.2108], ["O", "2i", 0.4624, 0.1579, 0.1742], ["N", "2i", 0.0091, 0.4772, 0.2073]], "relaxed_in": "r²SCAN+rVV10", "starting_structure": "a measured one from the Crystallography Open Database"}, "values": {"net_doping_per_cm3": [1e+18, 1e+19, 1e+20, 1e+21], "seebeck_coefficient_microvolt_per_K": {"300 K": [677, 479, 283, 110], "600 K": [748, 550, 352, 157], "900 K": [781, 582, 384, 186]}, "seebeck_coefficient_with_scattering_by_density_of_states_microvolt_per_K": {"300 K": [641, 443, 245, 74], "600 K": [710, 512, 314, 122], "900 K": [749, 551, 352, 156]}, "seebeck_coefficient_by_axis_microvolt_per_K": {"best conducting": {"300 K": [674, 476, 280, 108], "600 K": [744, 546, 348, 152], "900 K": [774, 576, 377, 178]}, "second": {"300 K": [678, 480, 285, 116], "600 K": [756, 558, 360, 164], "900 K": [790, 592, 393, 196]}, "third": {"300 K": [688, 490, 291, 105], "600 K": [752, 554, 356, 165], "900 K": [795, 596, 398, 204]}}, "conductivity_over_relaxation_time_1e18_per_ohm_m_s": {"300 K": [0.0086, 0.086, 0.85, 7.9], "600 K": [0.0072, 0.071, 0.71, 6.4], "900 K": [0.0056, 0.056, 0.56, 5.1]}, "conductivity_over_relaxation_time_by_axis_1e18_per_ohm_m_s": {"best conducting": {"300 K": [0.017, 0.17, 1.7, 15], "600 K": [0.014, 0.14, 1.4, 12], "900 K": [0.011, 0.11, 1.0, 9.4]}, "second": {"300 K": [0.0054, 0.053, 0.53, 5.2], "600 K": [0.0047, 0.047, 0.47, 4.4], "900 K": [0.0038, 0.038, 0.38, 3.5]}, "third": {"300 K": [0.0035, 0.035, 0.35, 3.1], "600 K": [0.003, 0.03, 0.3, 2.7], "900 K": [0.0025, 0.025, 0.25, 2.3]}}, "fermi_level_below_the_valence_band_top_eV": {"300 K": [-0.15, -0.09, -0.02, 0.07], "600 K": [-0.34, -0.22, -0.1, 0.04], "900 K": [-0.56, -0.38, -0.2, -0.01]}, "conductivity_mass_in_electron_masses": {"300 K": [3.3, 3.3, 3.3, 3.6], "600 K": [3.9, 3.9, 4.0, 4.4], "900 K": [5.0, 5.0, 5.0, 5.6]}, "seebeck_mass_in_electron_masses": {"300 K": [4.2, 4.1, 4.1, 4.0], "600 K": [3.6, 3.6, 3.6, 3.3], "900 K": [3.1, 3.1, 3.1, 2.8]}, "highest_power_factor_over_relaxation_time_1e10_W_per_m_K2_s": {"300 K": 10, "600 K": 16, "900 K": 18}, "doping_at_that_power_factor_per_cm3": {"300 K": 6e+20, "600 K": 7e+20, "900 K": 9e+20}, "seebeck_coefficient_at_that_power_factor_microvolt_per_K": {"300 K": 142, "600 K": 182, "900 K": 193}, "gap_of_these_bands_eV": 7.53}, "ground_state": {"method": "r²SCAN+rVV10", "program": "dft", "energy_above_hull_meV_per_atom": 76, "magnetic_order": "none"}, "notes_on_the_results": {"notes": ["The bands are r²SCAN's, corrected by a fit to HSE06's own levels at 49 k-points. Near the edges the fit misses a point that is left out of it by about 7 meV, on average.", "The bands have a gap of 7.53 eV, against a gap of 6.45 eV in r²SCAN with spin–orbit coupling.", "Within 0.3 eV of their top, the valence bands have maxima at the zone-boundary point k = (0, 0.5, 0) (one valley), at the zone-boundary point k = (0, 0.5, 0) (one valley, 0.07 eV lower) and at the zone-boundary point k = (0, 0, 0.5) (one valley, 0.18 eV lower). Here k is in the reciprocal axes of the conventional cell. Valleys with a barrier of under 15 meV between them count as one. Where two bands cross, the interpolation can make the crossing look like a valley.", "The sums count the calculated bands' states within 1.2 eV of the band edges, with BoltzTraP2's limit on the Fermi function's argument (fd._FD_XMAX) set to 60. For the second set, our script finds the mean squared velocity at each energy in bins of 0.005 meV, on up to eight randomly shifted k-meshes.", "BoltzTraP2 interpolated the bands from 1,250 k-points that symmetry leaves distinct, and misses further points near the edges by about 1 meV. The crystal's lattice planes lie up to 11.0 Å apart, so each k-point near a band edge was put on a line of 16 across the zone, at right angles to those planes. As a check, the sums were repeated with lines of half as many, and with a Fourier series that is smoother from one line to the next, each time with other random shifts. That changes the given tables of Seebeck coefficients and conductivities by 2% or less, with a coefficient's size taken as at least 86 μV/K and at most 500."]}, "run_times": {"this_property": ["r²SCAN single point, 2 runs (40 atoms): 8 s (32 k-points) and 16 s (140 k-points) on 16 vCPUs (AMD EPYC).", "r²SCAN single point with band energies, 2 runs (40 atoms, 32 k-points): 12 s (bands at 29 k-points) and 22 s (bands at 134 k-points) on 16 vCPUs (AMD EPYC).", "r²SCAN+SOC single point with band energies, 5 runs (40 atoms, 32 k-points): from 20 s (bands at 7 k-points) to 52 s (bands at 72 k-points) on 16 vCPUs (AMD EPYC), summing to 3.5 min.", "Gaussian-process model of a hybrid's correction to the bands, 4 runs: 2 s each on 4 vCPUs (Intel Xeon), summing to 8 s.", "HSE06+SOC single point with band energies, 3 runs (40 atoms, 12 k-points, light settings): from 1.7 min (bands at 12 k-points) to 2.1 min (bands at 18 k-points) on 16 vCPUs (AMD EPYC), summing to 5.5 min.", "r²SCAN+SOC single point with band energies, 10 runs (40 atoms, 32 k-points): from 1.7 min (bands at 105 k-points) to 9.4 min (bands at 106 k-points) on 16 vCPUs (Intel Xeon), summing to 33 min.", "BoltzTraP2, band interpolation and Boltzmann transport, 3 runs (40 atoms, 13 bands): from 16 s (626 irreducible k-points) to 55 s (1,250 irreducible k-points) on 4 vCPUs (AMD EPYC), summing to 1.7 min.", "BoltzTraP2, band interpolation and search for valleys (40 atoms, 13 bands, 204 irreducible k-points): 2 s on 4 vCPUs (AMD EPYC).", "Together these used 12 vCPU-hours."]}}